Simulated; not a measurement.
{"formula": "Tl3AcAs2O6", "space_group": "P-3m1", "property": "Bader charges", "method": {"name": "r²SCAN, with Bader's analysis of the density", "program": "our DFT code", "known_error": "In our tests on over 100 crystals, our DFT code's and VASP's mean charges of an element differed by 0.01 e in the median, and by about 0.3 e at most, in perchlorates, where our DFT code's match a calculation with all the electrons."}, "notes": ["A Bader charge is not an oxidation state: in a salt it's usually smaller, and in an alloy it also counts how the atoms share the space.", "Our own script averages the atoms' charges, and gives any maximum of the density on a bond between two like atoms of a non-metal or metalloid to those atoms.", "The values leave out spin–orbit coupling.", "The remaining notes are on the crystal's structure and ground state.", "The gap in r²SCAN is typically 20 to 30% too narrow, by our tests.", "With spin–orbit coupling a gap in r²SCAN is usually too narrow, so it needn't be nearer the real one than the gap without."], "structure": {"cell": {"a": 6.161, "c": 7.306}, "sites": [["Tl", "1a", 0, 0, 0], ["Tl", "2d", "1/3", "2/3", 0.3279], ["Ac", "1b", 0, 0, 0.5], ["As", "2d", "1/3", "2/3", 0.8126], ["O", "6i", 0.1872, 0.8128, 0.6997]], "relaxed_in": "r²SCAN", "starting_structure": "a calculated one from the Alexandria database"}, "values": {"mean_charges_e": {"Tl": 0.72, "Ac": 2.32, "As": 1.7, "O": -1.31}, "mean_basin_volumes_Å3": {"Tl": 29.5, "Ac": 20.7, "As": 19.8, "O": 15.3}}, "ground_state": {"method": "r²SCAN", "program": "our DFT code", "energy_above_hull_meV_per_atom": 61, "magnetic_order": "none"}, "run_times": {"this_property": ["Our DFT code, r²SCAN single point with Bader charges (12 atoms, 144 k-points): 13 s on 4 vCPUs (AMD EPYC)."]}}